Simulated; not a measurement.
{"formula": "CsCoHfS3", "space_group": "P2_1/m", "property": "electric field gradients and quadrupole couplings", "method": {"name": "r²SCAN", "program": "dft", "known_error": "In our tests on 74 crystals, none a known magnet or with a U, 83 quadrupole couplings lay typically 10% from the measured ones, but small ones can be far off, and in four salts with nearly degenerate d orbitals Fe's Mössbauer splittings were mostly 1.6 to 3 times too large."}, "notes": ["The gradients are for atoms at rest. Vzz is the tensor's principal value of largest size. A coupling is the size of eQVzz/h, for the isotope's tabulated quadrupole moment Q (Stone, IAEA, INDC(NDS)-0833, 2021). A site's number counts its element's sites in the structure's order.", "Spin–orbit coupling is left out, which can move the gradients at and beside Hf. In our tests it moved some heavy elements' by next to nothing, and Bi's in Bi₂Se₃ by over half.", "The gradients are those of the magnetic state, whose order, uneven filling of the orbitals or slight distortion can give a site a gradient or an asymmetry that the structure's symmetry forbids. Where it makes a site's atoms differ, the largest is given. An NQR line leaves out the hyperfine field of that order, which would split it.", "The remaining notes are on the crystal's structure and ground state.", "r²SCAN's large moments can open a gap in a chalcogenide or pnictide of Fe, Co or Ni that is really a metal, as FeSe is, though a real gap may also be over twice as wide.", "r²SCAN can choose the wrong magnetic order, or give one to a crystal that really has none."], "caution": "Some of these results are doubtful; see the notes after them.", "structure": {"cell": {"a": 9.097, "b": 3.723, "c": 9.681, "beta": 116.1}, "sites": [["Cs", "2e", 0.2345, 0.25, 0.2561], ["Co", "2e", 0.0796, 0.25, 0.6058], ["Hf", "2e", 0.6869, 0.25, 0.1613], ["S", "2e", 0.1312, 0.25, 0.8594], ["S", "2e", 0.52, 0.25, 0.8596], ["S", "2e", 0.7962, 0.25, 0.4473]], "relaxed_in": "r²SCAN", "starting_structure": "a calculated one from the Alexandria database"}, "values": {"sites": {"Cs": {"Vzz_1e21_V_per_m2": -10.6, "asymmetry": 0.55, "isotope": "133Cs", "quadrupole_coupling_size_MHz": 0.876, "highest_NQR_line_MHz": 0.182}, "Co": {"Vzz_1e21_V_per_m2": 1.85, "asymmetry": 0.41, "Vzz_axis": "towards a neighbouring S", "isotope": "59Co", "quadrupole_coupling_size_MHz": 18.7, "highest_NQR_line_MHz": 3.95}, "Hf": {"Vzz_1e21_V_per_m2": 4.63, "asymmetry": 0.95, "isotope": "177Hf", "quadrupole_coupling_size_MHz": 377, "highest_NQR_line_MHz": 72.9}, "S1": {"Vzz_1e21_V_per_m2": 3.96, "asymmetry": 0.48, "isotope": "33S", "quadrupole_coupling_size_MHz": 6.65, "highest_NQR_line_MHz": 3.45}, "S2": {"Vzz_1e21_V_per_m2": -1.5, "asymmetry": 0.09, "isotope": "33S", "quadrupole_coupling_size_MHz": 2.51, "highest_NQR_line_MHz": 1.26}, "S3": {"Vzz_1e21_V_per_m2": -3.47, "asymmetry": 0.39, "isotope": "33S", "quadrupole_coupling_size_MHz": 5.82, "highest_NQR_line_MHz": 2.98}}}, "ground_state": {"method": "r²SCAN", "program": "dft", "energy_above_hull_meV_per_atom": 0, "magnetic_order": "antiferromagnetic"}, "notes_on_the_results": {"notes": ["By Löwdin's projections, Co's d orbitals hold 7.73 electrons, and dxy + dx²−y² − (dxz + dyz)/2 − dz² is +0.10, with z along the axis of Vzz. These counts move charge from anions to cations, so they compare only between sites with like neighbours, and to about 0.03 electron. A positive imbalance makes Vzz more positive, but uneven p orbitals, which aren't counted, often outweigh it.", "Where the asymmetry is near 1, Vzz's sign and axis say little.", "The remaining notes are on the crystal's structure and ground state.", "Against the structure on which the magnetic orders were first compared, the lowest one's relaxation shifts atoms by up to 0.10 Å."]}, "run_times": {"this_property": ["r²SCAN single point with electric field gradients (12 atoms, 140 k-points, spin-polarised): 55 s on 16 vCPUs (Intel Xeon).", "r²SCAN single point (12 atoms, 140 k-points, spin-polarised): 65 s on 16 vCPUs (Intel Xeon).", "Together these used 32 vCPU-minutes."]}}